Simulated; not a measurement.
{"formula": "C9H10NO9Tb", "space_group": "P-1", "property": "orbital make-up of the electronic states", "method": {"name": "r²SCAN+rVV10, with Löwdin's projections of the states", "program": "our DFT code", "known_error": "In our tests on 61 crystals, our DFT code and VASP agreed within 0.05 eV on a centre and 1 point on a share nine times in ten, but another choice of orbitals often changes a share by 10 to 60% of itself, and typically moves a centre by 0.1 eV, or by 0.3 for an early metal's d and 0.7 for a metal's p."}, "notes": ["Our DFT code projects the states on free atoms' orbitals, made orthogonal by Löwdin's method, and our own script averages over energy, so counts and shares are approximate.", "A shell's centre is the mean energy of the middle 80% of its filled states, over all its element's atoms, and its marks are the means around their 10% and 90% points. Its count includes its share of the bonds, so a formally empty shell has one too.", "Energies are from the valence-band top, and states are counted down to −12 eV. A shell may have gaps between its marks, so its centre is a mean and needn't be a level. Weight in a distant band can pull a mark far out, and the centre too.", "The shares of the highest filled and the lowest empty state are means over any states that are degenerate with them. Those within 0.3 eV can differ, since a flatter band nearby can outweigh that state.", "The rest of the states lies in shells that aren't named, such as most elements' outer s, or in no orbital, as between the atoms. Most metals' empty p shells aren't projected on, so their neighbours' counts and shares take in part of that weight.", "The d shell of Tb is wide enough to take in part of the neighbours' states, so its weight in the filled states can be too high.", "The remaining notes are on the crystal's structure and ground state.", "Tb is calculated as trivalent, with its 4f electrons held in the core, so their moment and levels are left out. Its PAW file is pslibrary's, regenerated with an added f projector that was set by agreement with VASP.", "Tb's filled 4f level can really lie above the anions' bands, and narrow the gap greatly.", "The gap in r²SCAN+rVV10 is usually too narrow, unless a real 4f level lies inside it."], "caution": "Some of these results are doubtful; see the notes after them.", "structure": {"cell": {"a": 7.201, "b": 8.434, "c": 10.33, "alpha": 106.21, "beta": 98.79, "gamma": 94.41}, "sites": [["N", "2i", 0.1738, 0.046, 0.4157], ["H", "2i", 0.026, 0.6397, 0.6318], ["H", "2i", 0.0305, 0.7399, 0.2613], ["H", "2i", 0.1024, 0.0448, 0.3215], ["H", "2i", 0.173, 0.6371, 0.3599], ["H", "2i", 0.1625, 0.5001, 0.6095], ["H", "2i", 0.2731, 0.7379, 0.2528], ["H", "2i", 0.3395, 0.3196, 0.7248], ["H", "2i", 0.3391, 0.7897, 0.587], ["H", "2i", 0.3983, 0.3475, 0.2006], ["H", "2i", 0.4148, 0.4526, 0.1021], ["Tb", "2i", 0.2631, 0.7425, 0.9068], ["C", "2i", 0.0315, -0.0013, 0.0743], ["C", "2i", 0.0876, 0.4622, 0.0249], ["C", "2i", 0.1705, 0.7448, 0.3214], ["C", "2i", 0.213, 0.1998, 0.5129], ["C", "2i", 0.2186, 0.9007, 0.4378], ["C", "2i", 0.3048, 0.2018, 0.6451], ["C", "2i", 0.3062, 0.9039, 0.5662], ["C", "2i", 0.3477, 0.0562, 0.6707], ["C", "2i", 0.4367, 0.0586, 0.8132], ["O", "2i", 0.0556, 0.922, 0.8369], ["O", "2i", 0.0645, 0.3602, 0.0896], ["O", "2i", 0.1368, 0.6016, 0.6771], ["O", "2i", 0.165, 0.3265, 0.4804], ["O", "2i", 0.1648, 0.9179, 0.0963], ["O", "2i", 0.242, 0.5123, -0.0037], ["O", "2i", 0.4485, 0.9199, 0.8361], ["O", "2i", 0.5088, 0.5871, 0.8281], ["O", "2i", 0.4938, 0.1974, 0.8998]], "relaxed_in": "r²SCAN+rVV10", "starting_structure": "a measured one from the Crystallography Open Database"}, "values": {"filled_shells": {"N 2p": {"electrons_per_atom": 3.7, "centre_eV": -6.48, "lower_mark_eV": -10.9, "upper_mark_eV": -1.8}, "H 1s": {"electrons_per_atom": 0.5, "centre_eV": -6.12, "lower_mark_eV": -9.2, "upper_mark_eV": -3.6}, "Tb 5d": {"electrons_per_atom": 1.2, "centre_eV": -4.64, "lower_mark_eV": -8.1, "upper_mark_eV": -1.6}, "C 2p": {"electrons_per_atom": 2.4, "centre_eV": -5.45, "lower_mark_eV": -9.9, "upper_mark_eV": -1.6}, "O 2p": {"electrons_per_atom": 4.7, "centre_eV": -3.89, "lower_mark_eV": -7.7, "upper_mark_eV": -1.2}}, "shares_within_0.3_eV_of_the_valence_band_top_percent": {"C 2p": 64, "O 2p": 27, "N 2p": 6, "H 1s": 2, "the rest": 1}, "shares_within_0.3_eV_of_the_conduction_band_bottom_percent": {"C 2p": 60, "O 2p": 25, "N 2p": 9, "H 1s": 1, "Tb 5d": 1, "the rest": 4}, "shares_of_the_highest_filled_state_percent": {"C 2p": 61, "O 2p": 31, "N 2p": 6, "H 1s": 2, "the rest": 1}, "shares_of_the_lowest_empty_state_percent": {"C 2p": 65, "O 2p": 18, "N 2p": 9, "Tb 5d": 2, "H 1s": 1, "the rest": 4}}, "ground_state": {"method": "r²SCAN+rVV10", "program": "our DFT code", "energy_above_hull_meV_per_atom": 116, "magnetic_order_without_4f_moments": "none"}, "notes_on_the_results": {"notes": ["What a shell has below the lowest energy that is counted, as in the 2s bands of N, O and F, is left out, so its count can be short. That limit may run through a band here, so the marks and centres of N 2p may depend on it.", "The remaining notes are on the crystal's structure and ground state.", "Its volume ends 8% smaller than in the measured structure from which it began. The calculation leaves out thermal and zero-point expansion."]}, "run_times": {"this_property": ["Our DFT code, r²SCAN+rVV10 single point with density of states (60 atoms, 36 k-points, 336-point k-mesh for the density of states): 6.3 min on 16 vCPUs (AMD EPYC)."]}}